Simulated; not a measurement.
{"formula": "CaEr2S4", "space_group": "Pnma", "property": "electric field gradients and quadrupole couplings", "method": {"name": "r²SCAN", "program": "our DFT code", "known_error": "In our tests on 74 crystals, 83 quadrupole couplings of various elements lay typically 10% from the measured ones, and within 25% four times in five, though small ones can be far off."}, "notes": ["The gradients are for atoms at rest. Vzz is the tensor's principal value of largest size. A coupling is the size of eQVzz/h, for the isotope's tabulated quadrupole moment Q (Stone, IAEA, INDC(NDS)-0833, 2021). A site's number counts its element's sites in the structure's order.", "Any hyperfine field from the 4f moments of Er is left out.", "The remaining notes are on the crystal's structure and ground state.", "Er is calculated as trivalent, with its 4f electrons held in the core, so their moment and levels are left out. Its PAW file is pslibrary's, regenerated with an added f projector that was set by agreement with VASP.", "The gap in r²SCAN is typically 20 to 30% too narrow, by our tests."], "caution": "The crystal's structure or ground state is in some doubt; see the notes after the results.", "structure": {"cell": {"a": 12.871, "b": 3.861, "c": 13.034}, "sites": [["Ca", "4c", 0.1307, 0.25, 0.0828], ["Er", "4c", 0.3533, 0.25, 0.2975], ["Er", "4c", 0.3927, 0.25, 0.9168], ["S", "4c", 0.0301, 0.25, 0.8818], ["S", "4c", 0.2426, 0.25, 0.4739], ["S", "4c", 0.2825, 0.25, 0.7379], ["S", "4c", 0.4663, 0.25, 0.1177]], "relaxed_in": "r²SCAN", "starting_structure": "a calculated one from the Materials Project"}, "values": {"sites": {"Ca": {"Vzz_1e21_V_per_m2": -0.71, "asymmetry": 0.77, "isotope": "43Ca", "quadrupole_coupling_size_MHz": 0.699, "highest_NQR_line_MHz": 0.14}, "Er1": {"Vzz_1e21_V_per_m2": null}, "Er2": {"Vzz_1e21_V_per_m2": null}, "S1": {"Vzz_1e21_V_per_m2": -1.28, "asymmetry": 0.55, "Vzz_axis": "towards a neighbouring Ca", "isotope": "33S", "quadrupole_coupling_size_MHz": 2.14, "highest_NQR_line_MHz": 1.12}, "S2": {"Vzz_1e21_V_per_m2": -1.76, "asymmetry": 0.06, "Vzz_axis": "towards a neighbouring Er", "isotope": "33S", "quadrupole_coupling_size_MHz": 2.96, "highest_NQR_line_MHz": 1.48}, "S3": {"Vzz_1e21_V_per_m2": 1.01, "asymmetry": 0.53, "Vzz_axis": "along b", "isotope": "33S", "quadrupole_coupling_size_MHz": 1.7, "highest_NQR_line_MHz": 0.89}, "S4": {"Vzz_1e21_V_per_m2": -1.82, "asymmetry": 0.36, "Vzz_axis": "along b", "isotope": "33S", "quadrupole_coupling_size_MHz": 3.06, "highest_NQR_line_MHz": 1.56}}}, "ground_state": {"method": "r²SCAN", "program": "our DFT code", "energy_above_hull_meV_per_atom": 0, "magnetic_order_without_4f_moments": "none"}, "notes_on_the_results": {"notes": ["In 10²¹ V/m², Vzz comes out as +3.51 (asymmetry 0.69) at Er1 and +7.33 (asymmetry 0.19) at Er2. That isn't given as a value, since the 4f electrons are frozen as a round shell, which leaves out their own gradient.", "By Löwdin's projections, S1's p orbital along the axis of Vzz holds 1.66 electrons, and the two across it 1.61 each on average; S2's p orbital along the axis of Vzz holds 1.63 electrons, and the two across it 1.60 each on average; S4's p orbital along the axis of Vzz holds 1.63 electrons, and the two across it 1.60 each on average. These counts move charge from anions to cations, so they compare only between sites with like neighbours, and to about 0.03 electron. In our tests an imbalance of under 0.2 electron followed the gradient poorly.", "The remaining notes are on the crystal's structure and ground state.", "Learned potentials relaxed some other structures of this formula and put them higher, and DFT didn't calculate them, so one may still be lower."]}, "run_times": {"this_property": ["Our DFT code, r²SCAN single point with electric field gradients (28 atoms, 56 k-points): 15 s on 16 vCPUs (AMD EPYC).", "Our DFT code, r²SCAN single point (28 atoms, 56 k-points): 23 s on 16 vCPUs (AMD EPYC).", "Together these used 10 vCPU-minutes."]}}